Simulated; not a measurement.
{"formula": "Ti2NiZn", "space_group": "P4mm", "property": "orbital make-up of the electronic states", "method": {"name": "r²SCAN, with Löwdin's projections of the states", "program": "our DFT code", "known_error": "In our tests on 61 crystals, our DFT code and VASP agreed within 0.05 eV on a centre and 1 point on a share nine times in ten, but another choice of orbitals often changes a share by 10 to 60% of itself, and typically moves a centre by 0.1 eV, or by 0.3 for an early metal's d and 0.7 for a metal's p."}, "notes": ["Our DFT code projects the states on free atoms' orbitals, made orthogonal by Löwdin's method, and our own script averages over energy, so counts and shares are approximate.", "A shell's centre is the mean energy of the middle 80% of its filled states, over all its element's atoms, and its marks are the means around their 10% and 90% points. Its count includes its share of the bonds, so a formally empty shell has one too.", "In our tests against measurement (in arXiv:1505.05245 and arXiv:2007.11150), r²SCAN put the d states of Zn and Cd 1.6 to 3.2 eV too high.", "Energies are from the Fermi level, and states are counted down to −12 eV, or −17 for Ti 3d and Zn 3d. A shell may have gaps between its marks, so its centre is a mean and needn't be a level. Weight in a distant band can pull a mark far out, and the centre too.", "Densities of states are of both spins, and are converged to about 5%, except beside narrow peaks and in dips. Those at the Fermi level are averaged over about 0.1 eV, so beside a steep edge they take in its tail.", "The rest of the states lies in shells that aren't named, such as most elements' outer s, or in no orbital, as between the atoms. Most metals' empty p shells aren't projected on, so their neighbours' counts and shares take in part of that weight."], "structure": {"cell": {"a": 3.027, "c": 6.222}, "sites": [["Ti", "1a", 0, 0, 0], ["Ti", "1b", 0.5, 0.5, 0.2867], ["Ni", "1a", 0, 0, 0.5119], ["Zn", "1b", 0.5, 0.5, 0.7284]], "relaxed_in": "r²SCAN", "starting_structure": "a calculated one from the Alexandria database"}, "values": {"filled_shells": {"Ti 3d": {"electrons_per_atom": 3.0, "centre_eV": -1.46, "lower_mark_eV": -3.4, "upper_mark_eV": -0.4}, "Ni 3d": {"electrons_per_atom": 8.9, "centre_eV": -2.13, "lower_mark_eV": -3.2, "upper_mark_eV": -1.0}, "Zn 3d": {"electrons_per_atom": 9.9, "centre_eV": -7.47, "lower_mark_eV": -7.7, "upper_mark_eV": -7.2}}, "states_at_the_fermi_level_per_eV_per_atom": 0.65, "mean_states_per_eV_per_atom_in_ranges_from_the_fermi_level": {"−1.5 to 0 eV": 1.01, "−0.3 to 0 eV": 0.7, "0 to 0.3 eV": 0.56, "0 to 1.5 eV": 0.96}, "shares_at_the_fermi_level_percent": {"Ti 3d": 53, "Ni 3d": 15, "the rest": 32}, "states_at_the_fermi_level_per_eV_per_atom_of_its_element": {"Ti 3d": 0.69, "Ni 3d": 0.38, "Zn 3d": 0.007}}, "ground_state": {"method": "r²SCAN", "program": "our DFT code", "energy_above_hull_meV_per_atom": 46, "magnetic_order": "none"}, "notes_on_the_results": {"notes": ["Within 1.5 eV of the Fermi level the density of states, per eV and atom and averaged over about 0.1 eV, is highest (2.05) at +1.30 eV. Within 1.5 eV of the Fermi level it is lowest (0.38) at +0.45 eV."]}, "run_times": {"this_property": ["Our DFT code, r²SCAN single point with density of states (4 atoms, 864 k-points, 5,324-point k-mesh for the density of states): 32 s on 4 vCPUs (AMD EPYC)."]}}